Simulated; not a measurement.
{"material": "amorphous Si₆₄Al₃₆ oxynitride with 52% N", "family": "silicate glasses and oxynitrides", "design": {"base": "Si", "second": "Al", "second_percent": 36, "third": null, "third_percent": 0, "fourth": null, "fourth_percent": 0, "nitrogen": 52}, "nominal_atomic_percent": {"Al": 14.73, "N": 30.73, "O": 28.36, "Si": 26.18}, "method": "One cell of this glass, which learned potentials quenched from the melt and DFT then relaxed. One cell's values scatter about the glass's. Springs kept the hot anions from pairing. So fast a quench leaves more disorder than a real glass has, and the composition may really crystallise or unmix. VASP then calculated the cells in r²SCAN+rVV10 at one k-point, without spin. A cell counts as relaxed if no force is over 0.15 eV/Å. A learned potential proposes how the ions follow a strain or a field, and directions in which it slides are pinned. That can leave one cell's modulus a fifth too high. The moduli are Voigt's averages, an upper bound. Neighbours are counted within 1.32 times the cation's usual distance to its three nearest anions, and their means are over the cations. The mean bond length averages each kind of bond's median. The formation energy is from the elements' crystals and molecules, whose runs had their own cutoff and k-meshes, with no correction. The electrons' responses are plain r²SCAN's. The spectrum is of independent electrons on a finer mesh, with the empty bands raised by HSE06's shift. Tauc's line is fitted where α is 30,000 to 200,000 per cm, and no gap is given where it ends well below the cells' lowest transitions. The index is at 633 nm, from ε∞ in a finite field, with that spectrum's dispersion.", "check_against_measurements": {"summary": "Against measurements on dense films and bulk glasses of oxides and oxynitrides, this method's mean error, and its root-mean-square error in a change, were: density 1% low and 5% (45 cases); Young's modulus 18% low and 21% (29 cases); index 1% high and 3% (34 cases); dielectric constant κ 3% low and 37% (76 cases); Tauc gap 13% low and 23% (31 cases, and 1 with no value). Over amorphous materials of all sorts, they were 1% high and 2% for 50 bond lengths, and 1% high and 13% for 53 coordination numbers. No formation energy or thermal conductivity was compared.", "properties": {"density": {"bar": "met", "least_change_taken_as_resolved": "12%"}, "Young's modulus": {"bar": "missed, with an error in a change of 21% (23% among films), against a bar of 11% and 64% for predicting no change", "least_change_taken_as_resolved": "26%"}, "refractive index": {"bar": "missed, with an error in a change of 4.1% among films, against a bar of 3.5% and 19% for predicting no change", "least_change_taken_as_resolved": "7%"}, "dielectric constant κ": {"bar": "missed, with an error in a change of 37% (45% among films), against a bar of 15% and 90% for predicting no change", "least_change_taken_as_resolved": "45%"}, "Tauc gap": {"bar": "missed, with an error in a change of 23%, against a bar of 9% and 39% for predicting no change", "least_change_taken_as_resolved": "26%"}, "mean bond length": {"bar": "missed, with an error in a change of 2.7% among films, against a bar of 2% and 22% for predicting no change", "least_change_taken_as_resolved": "4%"}, "mean coordination number": {"bar": "missed, with an error in a change of 13% (15% among films), against a bar of 10% and 69% for predicting no change", "least_change_taken_as_resolved": "17%"}}}, "atoms_in_the_cell": {"Al": 14, "N": 30, "O": 28, "Si": 26}, "density_g_per_cm3": 2.784, "youngs_modulus_gpa": 154.963, "mean_coordination": 4.025, "mean_bond_length_angstrom": 1.741, "formation_energy_ev_per_atom": -1.986, "static_dielectric_constant": 6.865, "refractive_index": 1.79, "tauc_gap_ev": 4.879, "bulk_modulus_gpa": 116.001, "shear_modulus_gpa": 60.658, "electronic_dielectric_constant": 3.133, "hse06_gap_between_levels_at_gamma_ev": 4.14, "failures": [], "structure_from_the_learned_potential": {"cubic_cell_side_angstrom": 10.582, "positions_angstrom": {"Al": [[10.475, 7.976, 4.66], [7.369, 3.786, 6.626], [8.779, 5.91, 10.512], [5.162, 7.524, 10.36], [2.318, 5.849, 9.906], [9.171, 2.186, 9.498], [2.027, 2.0, 7.918], [2.656, 6.422, 4.039], [3.176, 2.529, 10.541], [1.677, 4.252, 5.948], [8.353, 10.126, 8.538], [3.933, 4.928, 1.299], [1.657, 0.275, 1.609], [3.594, 1.694, 5.172]], "N": [[0.444, 8.502, 9.014], [4.729, 9.955, 7.607], [7.8, 9.406, 2.084], [3.154, 10.405, 5.247], [10.202, 4.991, 9.624], [5.929, 3.604, 7.924], [3.688, 2.494, 3.516], [2.574, 5.073, 2.596], [3.892, 7.737, 4.124], [9.323, 7.581, 0.489], [7.325, 5.646, 6.44], [2.895, 2.965, 6.527], [7.336, 5.433, 9.408], [7.701, 0.634, 3.704], [2.91, 0.823, 0.34], [9.596, 9.662, 7.275], [6.74, 6.824, 3.793], [1.265, 2.119, 2.282], [6.589, 7.373, 0.873], [0.621, 7.602, 6.395], [1.794, 0.183, 7.736], [0.985, 7.019, 3.499], [9.003, 2.979, 2.865], [3.034, 9.916, 2.439], [5.375, 0.651, 1.821], [5.085, 1.745, 6.292], [10.527, 4.913, 1.74], [8.624, 3.377, 8.031], [2.132, 4.115, 0.004], [3.257, 8.143, 7.09]], "O": [[1.372, 6.862, 0.593], [10.183, 2.666, 0.382], [3.613, 2.418, 8.8], [5.871, 8.044, 5.993], [4.483, 9.074, 0.139], [7.567, 2.645, 10.197], [7.216, 0.614, 7.771], [3.97, 6.168, 10.517], [4.467, 3.181, 1.038], [5.323, 5.376, 2.169], [2.158, 6.018, 8.234], [5.801, 7.384, 8.435], [7.688, 2.911, 5.229], [10.109, 9.519, 3.88], [8.673, 7.264, 8.077], [1.271, 3.644, 4.414], [7.601, 9.362, 9.882], [6.323, 2.848, 3.009], [0.206, 4.681, 6.769], [0.763, 9.496, 0.897], [2.552, 5.817, 5.728], [9.793, 0.605, 1.935], [5.525, 9.459, 3.776], [8.858, 7.622, 5.262], [9.772, 0.542, 9.256], [0.536, 2.749, 8.48], [7.987, 5.342, 1.7], [8.898, 5.307, 4.141]], "Si": [[4.475, 2.909, 7.434], [7.297, 6.387, 7.99], [1.13, 6.069, 2.155], [0.306, 10.123, 8.338], [10.2, 2.147, 2.017], [4.963, 2.264, 2.37], [7.672, 2.325, 3.764], [7.877, 8.494, 0.649], [9.133, 4.647, 2.707], [6.541, 10.37, 2.738], [7.179, 3.768, 9.093], [5.552, 7.857, 4.397], [0.446, 4.128, 0.247], [0.286, 8.21, 0.116], [2.071, 6.935, 6.919], [3.038, 9.873, 6.899], [3.595, 9.431, 3.894], [10.19, 4.113, 8.121], [7.949, 6.355, 4.988], [4.015, 10.334, 1.05], [4.946, 8.28, 7.306], [2.184, 3.28, 3.148], [5.779, 0.567, 7.181], [6.617, 6.263, 2.143], [8.996, 10.234, 3.011], [10.034, 8.047, 7.558]]}}, "structure_relaxed_by_dft": {"cubic_cell_side_angstrom": 10.563, "positions_angstrom": {"Al": [[10.466, 7.965, 4.659], [7.362, 3.783, 6.621], [8.753, 5.903, 10.494], [5.167, 7.51, 10.336], [2.331, 5.847, 9.886], [9.164, 2.178, 9.485], [2.012, 2.002, 7.903], [2.659, 6.401, 4.029], [3.182, 2.528, 10.507], [1.66, 4.241, 5.926], [8.335, 10.109, 8.519], [3.925, 4.922, 1.294], [1.66, 0.277, 1.595], [3.562, 1.684, 5.152]], "N": [[0.443, 8.481, 8.996], [4.718, 9.948, 7.579], [7.783, 9.382, 2.092], [3.125, 10.382, 5.238], [10.176, 4.988, 9.604], [5.915, 3.589, 7.905], [3.682, 2.496, 3.503], [2.569, 5.062, 2.594], [3.887, 7.722, 4.113], [9.319, 7.56, 0.515], [7.298, 5.636, 6.431], [2.876, 2.957, 6.506], [7.311, 5.414, 9.403], [7.686, 0.635, 3.707], [2.907, 0.823, 0.321], [9.579, 9.642, 7.262], [6.732, 6.818, 3.791], [1.263, 2.096, 2.277], [6.591, 7.348, 0.866], [0.625, 7.577, 6.382], [1.786, 0.184, 7.729], [0.994, 7.018, 3.494], [8.995, 2.972, 2.867], [3.041, 9.905, 2.422], [5.375, 0.661, 1.807], [5.069, 1.743, 6.25], [10.514, 4.905, 1.741], [8.601, 3.365, 8.024], [2.139, 4.114, 0.01], [3.251, 8.121, 7.086]], "O": [[1.375, 6.849, 0.588], [10.163, 2.671, 0.384], [3.611, 2.411, 8.774], [5.868, 8.046, 5.989], [4.488, 9.06, 0.121], [7.549, 2.615, 10.185], [7.201, 0.609, 7.744], [3.978, 6.16, 10.496], [4.462, 3.183, 1.03], [5.306, 5.366, 2.178], [2.158, 5.985, 8.214], [5.793, 7.375, 8.432], [7.673, 2.912, 5.229], [10.101, 9.511, 3.884], [8.656, 7.244, 8.076], [1.25, 3.631, 4.393], [7.594, 9.34, 9.866], [6.319, 2.853, 3.002], [0.194, 4.669, 6.749], [0.765, 9.482, 0.9], [2.555, 5.793, 5.712], [9.749, 0.601, 1.921], [5.519, 9.453, 3.769], [8.844, 7.619, 5.266], [9.759, 0.535, 9.251], [0.52, 2.739, 8.476], [7.974, 5.323, 1.698], [8.89, 5.31, 4.139]], "Si": [[4.461, 2.903, 7.4], [7.28, 6.365, 7.985], [1.13, 6.07, 2.151], [0.3, 10.106, 8.331], [10.179, 2.135, 2.012], [4.958, 2.267, 2.363], [7.661, 2.326, 3.764], [7.871, 8.476, 0.655], [9.124, 4.639, 2.709], [6.53, 10.36, 2.733], [7.156, 3.747, 9.089], [5.545, 7.854, 4.392], [0.45, 4.131, 0.242], [0.291, 8.197, 0.113], [2.071, 6.91, 6.904], [3.02, 9.85, 6.891], [3.562, 9.409, 3.884], [10.161, 4.108, 8.106], [7.934, 6.35, 4.987], [4.017, 10.321, 1.031], [4.937, 8.274, 7.302], [2.176, 3.27, 3.134], [5.77, 0.573, 7.142], [6.606, 6.25, 2.144], [8.977, 10.213, 3.016], [10.011, 8.027, 7.532]]}}, "run_times": ["melt and quench on the learned potential PET-MAD-S 1.6 (with VASP's single points, to correct its pressure), 6 runs (98 to 103 atoms): 5,689 to 6,276 s each on 4 vCPUs (AMD EPYC).", "r²SCAN+rVV10 relaxation in VASP, 6 runs (98 to 103 atoms): 192 to 461 s each on 16 vCPUs (AMD EPYC, Intel Xeon).", "r²SCAN response to a field in VASP, 4 runs (98 to 100 atoms): 426 to 1,004 s each on 16 vCPUs (AMD EPYC, Intel Xeon).", "r²SCAN+rVV10 force constants in VASP, 4 runs (98 to 100 atoms): 386 to 587 s each on 16 vCPUs (AMD EPYC).", "r²SCAN+rVV10 elastic constants in VASP, 6 runs (98 to 103 atoms): 488 to 896 s each on 16 vCPUs (AMD EPYC, Intel Xeon).", "HSE06 levels in VASP, 4 runs (98 to 100 atoms): 86 to 127 s each on 16 vCPUs (AMD EPYC, Intel Xeon).", "r²SCAN optical spectrum in VASP, 4 runs (98 to 100 atoms): 301 to 532 s each on 16 vCPUs (AMD EPYC, Intel Xeon)."]}